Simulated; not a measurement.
{"formula": "TlHCO2", "space_group": "Pnna", "property": "point defect", "of": {"defect": "O vacancy"}, "method": {"name": "HSE06 supercell at one k-point, with the atoms held where r²SCAN left them after a search in PBEsol, and corrected for its size", "program": "VASP 6.6.1, with our DFT code for the band gap and the permittivities, and pydefect 0.10.1 for the correction", "known_error": "Seven anion vacancies' levels were 0.5 eV from measured ones on average."}, "notes": ["Charges from +2 to −2 were calculated, in a supercell of 80 atoms whose images lie 11.6 Å apart. There, at one mean-value k-point, away from Γ, VASP relaxed twelve defect structures with PBEsol, and then, with r²SCAN, the best at each charge that the defect held. A relaxation stops, often at its first step in the second functional, once it is predicted to gain under 4 meV more in the first or 8 meV in the second, and that gain is counted. One that runs out of steps may have up to 50 meV left. The size correction (after Kumagai and Oba) uses a static permittivity of 7 to 23 by axis. Of two sites it is on the one that is lowest at a charge of +2, by 0.01 eV in PBEsol. Its other charges were started only there, and on another site its levels may differ.", "Only the nearest neighbours are listed, so longer bonds may be left out.", "The remaining notes are on the crystal's structure and ground state.", "The gap in r²SCAN is typically 20 to 30% too narrow, by our tests.", "With spin–orbit coupling a gap in r²SCAN is usually too narrow, so it needn't be nearer the real one than the gap without."], "caution": "Some of these results are doubtful; see the notes after them.", "structure": {"cell": {"a": 6.759, "b": 7.926, "c": 5.814}, "sites": [["Tl", "4c", 0.25, 0, 0.2364], ["H", "4d", 0.6659, 0.25, 0.25], ["C", "4d", 0.8296, 0.25, 0.25], ["O", "8e", 0.0842, 0.6702, 0.592]], "relaxed_in": "r²SCAN", "starting_structure": "a calculated one from the Materials Project"}, "values": {"host_band_gap_eV": 4.41, "stable_charges": [2, 0, -1, -2], "transition_levels": [{"charges": "+2/0", "above_valence_band_eV": 2.06, "below_conduction_band_eV": 2.35}, {"charges": "0/-1", "above_valence_band_eV": 3.63, "below_conduction_band_eV": 0.78}, {"charges": "-1/-2", "above_valence_band_eV": 3.95, "below_conduction_band_eV": 0.46}]}, "ground_state": {"method": "r²SCAN", "program": "our DFT code", "energy_above_hull_meV_per_atom": 106, "magnetic_order": "none"}, "notes_on_the_results": {"notes": ["VASP then ran HSE06 on five of the defect's structures and on the perfect cell, with the atoms held. Those are the states that were stable in r²SCAN or might become so, and the hybrid hasn't tested any other charge. The valence-band top is the perfect cell's highest level, moved by r²SCAN's step from its k-point to the true top, and the gap of 4.4 eV is HSE06's by our DFT code. These values leave out spin–orbit coupling, which narrows the ground state's gap by 0.26 eV.", "As the Fermi level rises through the gap, the defect's charge goes from +2 to 0, then −1, then −2. (+2/0) lies 2.06 eV above the valence-band top and 2.35 eV below the conduction-band bottom. It takes more than one electron at once (negative U), and there the charge +1 lies 0.19 eV higher. (0/−1) lies 3.63 eV above the valence-band top and 0.78 eV below the conduction-band bottom. (−1/−2) lies 3.95 eV above the valence-band top and 0.46 eV below the conduction-band bottom.", "Counting from the valence-band top, the study from r²SCAN's energies, in the same gap, has (+2/0) at 1.92 eV; (0/−1) at 3.42 eV; (−1/−2) at 3.88 eV.", "At a charge of +2, one H atom nearby moves 2.0 Å, and then has 1 O at 0.99 Å. At a charge of 0, its nearest C (at first 1.26 Å away) moves about 0.15 Å inwards. At a charge of −1, with one unpaired electron and 73% of the atoms' spin on one C and one O, its nearest C (at first 1.26 Å away) moves about 0.4 Å inwards. At a charge of −2, one Tl atom nearby moves 1.0 Å towards the site, and then has 1 C at 2.57 Å, 2 O at 2.65 to 2.80 Å, 2 H at 3.22 to 3.24 Å and 1 Tl at 3.35 Å, while 2 other Tl atoms move 0.6 to 0.7 Å towards the site.", "In the study in r²SCAN, the last electron at a charge of −2 is bound hardly more deeply, if at all, than one that traps itself in the perfect crystal, which gains 0.49 eV with its self-interaction avoided. So it may belong or pass to the host, and that charge may not be stable. In such a compound of Tl, HSE06's gap may be too wide as well as too narrow, and the levels' depths err with it.", "The remaining notes are on the crystal's structure and ground state.", "The crystal's relaxation began in space group Pna2_1 with 20 atoms in the primitive cell, and ended within 0.03 Å of the higher symmetry of space group Pnna."]}, "run_times": {"this_property": ["Our DFT code, r²SCAN single point, 2 runs (20 atoms): 9 s (36 k-points) and 17 s (120 k-points) on 4 vCPUs (AMD EPYC).", "Our DFT code, HSE06 single point (20 atoms, 24 k-points): 33 s on 16 vCPUs (AMD EPYC).", "Our DFT code, r²SCAN single point with band energies (20 atoms, 64 k-points, bands at 4 k-points): 13 s on 4 vCPUs (AMD EPYC).", "Our DFT code, r²SCAN DFPT Γ-point phonons, permittivity and Born charges with their ground state (20 atoms, 36 k-points, further k-points of its own for the field's response): 43 s on 16 vCPUs (AMD EPYC).", "pydefect, finite-size charge corrections, 17 runs: 2 to 4 s each on 4 vCPUs, summing to 39 s.", "Its runs, timed or not, include those on the perfect crystal, and the semilocal search for the defect's structures."]}}